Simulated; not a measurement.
{"formula": "SrBi5", "space_group": "Cmmm", "property": "plasma frequency and Fermi velocity", "method": {"name": "r²SCAN+rVV10", "program": "The DFT code and BoltzTraP2 26.3.1", "known_error": "In our tests on 28 metals, its plasma frequencies missed the measured ones by 13% in the median and were mostly too high, most of all in the magnets Fe and FeSn, at 1.7 and 2.6 times the measured."}, "notes": ["BoltzTraP2 interpolated the bands from 3495 irreducible k-points. The sums over the Fermi surface are at 300 K, without spin–orbit coupling. The plasma frequency is Drude's, unscreened. All electrons are taken to have one mean free path λ, which isn't calculated. Correlations that make electrons heavier are left out."], "values": {"plasma_frequency_eV": 5.11, "rms_fermi_velocity_1e5_m_per_s": 8.11, "resistivity_times_mean_free_path_1e-16_ohm_m2": 16.6, "lowest_plasma_frequency_eV": 4.88, "highest_plasma_frequency_eV": 5.51, "resistivity_times_mean_free_path_along_best_axis_1e-16_ohm_m2": 15.1, "resistivity_times_mean_free_path_along_worst_axis_1e-16_ohm_m2": 17.7}, "structure": {"cell": {"a": 5.173, "b": 16.567, "c": 4.452}, "sites": [["Sr", "2a", 0, 0, 0], ["Bi", "2c", 0.5, 0, 0.5], ["Bi", "4i", 0, 0.3485, 0], ["Bi", "4j", 0, 0.1858, 0.5]], "relaxed_in": "r²SCAN+rVV10", "starting_structure": "a calculated one from the Alexandria database"}, "ground_state": {"method": "r²SCAN+rVV10", "program": "dft", "energy_above_hull_meV_per_atom": 99, "magnetic_order": "none"}, "notes_on_the_results": {"notes": ["The plasma frequency is 5.51 eV along a, 4.92 along c and 4.88 along b, with a root mean square of 5.11. On their own k-mesh, these sums have 0.48 states per eV and atom at the Fermi level.", "The resistivity times λ is 15.1 × 10⁻¹⁶ Ω m² along a, 17.1 along c and 17.7 along b, with a harmonic mean of 16.6."]}, "run_times": {"this_property": ["r²SCAN+rVV10 single point with band energies (6 atoms, 240 k-points, bands at 79 k-points): 16 s on 4 vCPUs (AMD EPYC).", "r²SCAN+rVV10 single point with band energies, 9 runs (6 atoms, 240 k-points): from 8 s (bands at 190 k-points) to 25 s (bands at 1,748 k-points) on 16 vCPUs, summing to 2.1 min.", "BoltzTraP2, band interpolation and Boltzmann transport, 4 runs (6 atoms, 5 bands): from 9 s (79 irreducible k-points) to 20 s (1,277 irreducible k-points) on 4 vCPUs (AMD EPYC), summing to 50 s.", "BoltzTraP2, band interpolation and Boltzmann transport (6 atoms, 5 bands, 3,495 irreducible k-points): 45 s on 32 vCPUs (AMD EPYC).", "Together these used 63 vCPU-minutes."]}}